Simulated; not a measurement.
{"material": "TaPt₃ on 6H-SiC(000-1)", "family": "contacts to silicon carbide", "design": {"semiconductor": "6H-SiC", "face": "(000-1)", "contact": "TaPt3"}, "name": "TaPt₃ on 6H-SiC(000-1)", "semiconductor": "6H-SiC", "semiconductor_face": "(000-1)", "contact": "TaPt3", "contact_structure": "relaxed from COD 1523695", "contact_space_group": "P2_1/m", "spin": "none, so any magnetic order is left out", "terminating_element": null, "segregated_element": null, "method": "Periodic cells of alternating semiconductor and contact, each with two interfaces and its own orientation of the contact, which takes the strain. The learned potential PET-MAD chose each cell's endings and arrangement. Our DFT code then relaxed all but the semiconductor's middle in r²SCAN (PAW, 480 eV). A barrier joins r²SCAN's Fermi level to the bulk's HSE06 band edges through the electrostatic potential in that middle, with spin–orbit coupling in the valence edge. It is the named face's, and the interface energy is the mean of that face's and the opposite one's. The interface energy is against the bulk semiconductor and the strained contact, whose strain energy is the learned potential's, at the chemical potentials given, which are in the middle of any range that is left free, and against the pure element for any added atoms. That with no reservoir has each cell at the potentials that favour it least, of those that the two crystals allow. A relaxation has settled once its forces are under 0.12 eV/Å and the next step promises under 0.03 eV, or once they are under 0.35 eV/Å and two steps have gained under 0.03 eV.", "check_against_measurements": {"summary": "This method failed its comparison with measurements on such contacts. Against 8 published barriers of cleanly laid or reacted contacts on bare 6H-SiC, it was 0.39 eV off (root mean square), and 0.18 eV too high on average. Seven more, on oxygen-covered 3C-SiC, were 0.71 eV too low. Over all 15, the difference between two contacts was 0.51 eV off, which is worse than the 0.41 eV of predicting none, and had the right sign in only 12 of 23 pairs that differ by 0.2 eV or more. Most compounds, and interface energies, are unchecked. The calculated gaps are 0.11 to 0.14 eV under the measured ones in Hara's thesis (Kyoto University). So these values are this method's, and aren't known to be a real contact's.", "properties": {}}, "notes": ["on this polar face the barrier is rough, as the potential's slope in the semiconductor's middle is followed in a straight line to the face", "every interface is clean and at 0 K; the search lets the outer 3 to 4 Å of each crystal mix, which for a reactive metal can take up most or all of the contact, as that may be only 11 Å thick", "the search is short and can miss the lowest arrangement, and the barriers have no image lowering or band bending", "the k-mesh is shifted to leave out the zone's centre, so states at a band's very edge aren't sampled; a negative barrier means that the Fermi level lies in the band, and its size is rough", "VASP supplied the band edges' small steps from the k-mesh to the true extrema, and the spin–orbit shift", "the search could add or remove outer atoms, so the element that meets the contact needn't be the one that usually ends this face"], "caution": "Some of these results are doubtful; see the notes after them.", "electron_barrier_eV": 0.83, "hole_barrier_eV": 2.08, "hse06_band_gap_eV": 2.91, "interface_energy_J_per_m2": 1.25, "interface_energy_with_no_reservoir_J_per_m2": 2.07, "values_are": "means over the cells", "cells_without_a_result": 0, "barrier_standard_error_eV": 0.27, "barrier_standard_error_is": "from the 0.27 eV by which such a contact's cells usually scatter", "chemical_potentials_against_the_elements_eV": {"Si": -0.36, "C": -0.36, "Ta": -1.54, "Pt": -0.51}, "cells": [{"contact_face": "(100)", "contact_strains_percent": [-1.0, -4.2], "area_angstrom2": 49.2, "formula": "C54Pt41Si61Ta12", "electron_barrier_eV": 0.83, "hole_barrier_eV": 2.08, "interface_energy_J_per_m2": 1.25, "rough_electron_barrier_at_the_opposite_face_eV": 1.43, "k_mesh": [6, 4, 1], "largest_force_eV_per_angstrom": 0.09, "relaxation_settled": true, "thickest_mixed_layer_angstrom": 1.6, "contact_atoms": 53, "contact_atoms_over_3.6_angstrom_from_the_semiconductors": 35, "structure_from_the_learned_potential": {"lattice_angstrom": [[4.615, 2.664, 0.0], [-4.615, 7.993, 0.0], [-2.678, 2.332, 41.715]], "species": ["Pt", "Pt", "Ta", "Pt", "Pt", "Ta", "Pt", "Ta", "Pt", "Pt", "Pt", "Pt", "Si", "Si", "Si", "Si", "Si", "Si", "C", "C", "C", "C", "C", "C", "Si", "Si", "Si", "Si", "Si", "Si", "C", "C", "C", "C", "C", "C", "Si", "Si", "Si", "Si", "Si", "Si", "C", "C", "C", "C", "C", "C", "Si", "Si", "Si", "Si", "Si", "Si", "C", "C", "C", "C", "C", "C", "Si", "Si", "Si", "Si", "Si", "Si", "C", "C", "C", "C", "C", "C", "Si", "Si", "Si", "Si", "Si", "Si", "C", "C", "C", "C", "C", "C", "Si", "Si", "Si", "Si", "Si", "Si", "C", "C", "C", "C", "C", "C", "Si", "Si", "Si", "Si", "Si", "Si", "C", "C", "C", "C", "C", "C", "Si", "Si", "Si", "Si", "Si", "Si", "C", "C", "C", "C", "C", "C", "Si", "Si", "Si", "Si", "Si", "Si", "Pt", "Pt", "Pt", "Pt", "Pt", "Si", "Pt", "Pt", "Pt", "Ta", "Pt", "Pt", "Ta", "Pt", "Pt", "Ta", "Pt", "Pt", "Ta", "Pt", "Pt", "Pt", "Pt", "Pt", "Pt", "Ta", "Pt", "Pt", "Ta", "Pt", "Pt", "Ta", "Pt", "Pt", "Ta", "Pt", "Pt", "Pt", "Pt", "Pt", "Pt", "Ta"], "cartesian_positions_angstrom": [[1.16, 4.449, -15.152], [-1.146, 3.092, -15.151], [3.549, 3.009, -14.827], [1.232, 1.658, -14.822], [0.272, 8.79, -13.664], [-2.044, 7.441, -13.624], [-1.999, 4.77, -12.858], [0.268, 3.329, -12.849], [0.202, 6.224, -12.777], [2.534, 4.684, -12.652], [2.619, 1.89, -12.518], [0.37, 0.536, -12.382], [-1.606, 4.492, -10.54], [0.005, 7.045, -10.521], [1.642, 4.459, -10.425], [-3.156, 7.193, -10.435], [-0.003, 1.7, -10.331], [3.068, 1.779, -10.275], [-0.001, 3.569, -9.948], [-1.583, 6.256, -9.845], [0.005, 8.839, -9.807], [1.546, 6.222, -9.776], [3.084, 3.545, -9.639], [1.538, 0.899, -9.619], [-1.55, 6.232, -7.926], [0.001, 3.562, -7.936], [1.546, 6.226, -7.899], [0.01, 8.864, -7.888], [3.076, 3.552, -7.8], [-3.079, 8.876, -7.783], [-0.006, 5.334, -7.303], [-3.068, 5.331, -7.265], [-1.528, 2.683, -7.259], [-1.524, 7.986, -7.237], [1.516, 2.679, -7.228], [-0.003, 10.633, -7.214], [-3.071, 5.33, -5.362], [-1.528, 7.988, -5.347], [-1.532, 2.677, -5.356], [-0.002, 5.33, -5.377], [0.0, -0.011, -5.332], [1.527, 2.674, -5.339], [0.006, 8.875, -4.712], [1.543, 0.889, -4.718], [1.536, 6.216, -4.732], [-1.535, 6.213, -4.724], [3.076, 3.558, -4.721], [-0.003, 3.563, -4.717], [0.0, 8.882, -2.831], [1.538, 0.888, -2.831], [1.538, 6.217, -2.831], [-1.538, 6.217, -2.831], [3.077, 3.553, -2.831], [0.0, 3.553, -2.831], [-1.538, 9.77, -2.204], [0.0, 1.776, -2.204], [0.0, 7.105, -2.204], [-3.077, 7.105, -2.204], [1.538, 4.441, -2.204], [-1.538, 4.441, -2.204], [-1.538, 9.77, -0.317], [0.0, 1.776, -0.317], [0.0, 7.105, -0.317], [-3.077, 7.105, -0.317], [1.538, 4.441, -0.317], [-1.538, 4.441, -0.317], [-3.077, 5.329, 0.307], [-1.538, 7.993, 0.307], [-1.538, 2.664, 0.307], [0.0, 5.329, 0.307], [0.0, 0.0, 0.307], [1.538, 2.664, 0.307], [-3.077, 5.329, 2.2], [-1.538, 7.993, 2.2], [-1.538, 2.664, 2.2], [0.0, 5.329, 2.2], [0.0, 0.0, 2.2], [1.538, 2.664, 2.2], [-1.538, 9.77, 2.831], [0.0, 1.776, 2.831], [0.0, 7.105, 2.831], [-3.077, 7.105, 2.831], [1.538, 4.441, 2.831], [-1.538, 4.441, 2.831], [-1.537, 9.77, 4.714], [-0.002, 1.776, 4.717], [0.002, 7.1, 4.715], [-3.076, 7.104, 4.713], [1.536, 4.438, 4.719], [-1.538, 4.438, 4.719], [0.002, 8.877, 5.338], [1.54, 0.89, 5.342], [1.54, 6.212, 5.356], [-1.538, 6.214, 5.348], [3.074, 3.552, 5.352], [-0.002, 3.55, 5.36], [0.004, 8.876, 7.213], [1.539, 0.892, 7.218], [-1.539, 6.213, 7.228], [3.073, 3.55, 7.235], [1.539, 6.209, 7.24], [-0.003, 3.548, 7.246], [-4.611, 7.988, 7.836], [-1.537, 7.997, 7.838], [-3.076, 5.32, 7.864], [-0.003, 5.326, 7.877], [1.536, 2.662, 7.884], [3.075, 5.32, 7.894], [-4.601, 7.98, 9.707], [-1.54, 8.008, 9.713], [-3.079, 5.324, 9.75], [-0.012, 5.334, 9.765], [1.538, 2.655, 9.78], [3.079, 5.312, 9.79], [-0.003, 8.875, 10.36], [-1.55, 6.245, 10.358], [-3.079, 8.869, 10.375], [3.102, 3.515, 10.393], [1.53, 6.208, 10.416], [-0.004, 3.56, 10.424], [-1.738, 6.529, 12.202], [0.115, 9.13, 12.223], [3.313, 3.325, 12.249], [-3.136, 8.552, 12.246], [1.495, 6.153, 12.288], [-0.034, 3.662, 12.296], [-1.687, 4.732, 13.597], [1.758, 4.261, 13.631], [-0.013, 7.304, 13.663], [0.1, 1.817, 13.665], [-1.676, 9.56, 13.834], [-3.057, 6.096, 15.126], [-0.148, 4.495, 15.849], [2.12, 5.866, 15.869], [-2.362, 8.152, 16.23], [2.151, 3.026, 16.268], [-0.148, 1.675, 16.297], [-0.145, 9.558, 16.549], [-0.046, 6.861, 17.149], [-2.326, 5.552, 17.28], [1.231, 4.699, 18.218], [-1.045, 3.317, 18.264], [1.306, 1.895, 18.658], [3.593, 3.237, 18.69], [-3.309, 7.217, 19.16], [-0.995, 8.514, 19.075], [-0.94, 5.824, 19.605], [1.337, 7.143, 19.596], [2.625, 4.964, 20.715], [0.312, 3.623, 20.714], [0.332, 0.927, 21.16], [2.644, 2.247, 21.193], [0.378, 8.845, 21.589], [-1.93, 7.515, 21.592], [0.433, 6.083, 22.022], [-1.871, 4.747, 22.078], [1.68, 3.922, 23.126], [-0.626, 2.591, 23.192], [1.731, 1.165, 23.639], [4.04, 2.492, 23.636], [-2.843, 6.428, 24.026], [-0.535, 7.756, 24.068], [-0.503, 5.05, 24.482], [1.792, 6.378, 24.469], [3.08, 4.195, 25.626], [0.758, 2.848, 25.648], [-3.841, 8.135, 26.142], [-1.523, 9.461, 26.092]]}, "structure_relaxed_in_r2scan": {"lattice_angstrom": [[4.615, 2.664, 0.0], [-4.615, 7.993, 0.0], [-2.609, 2.31, 41.727]], "species": ["Pt", "Pt", "Ta", "Pt", "Pt", "Ta", "Pt", "Ta", "Pt", "Pt", "Pt", "Pt", "Si", "Si", "Si", "Si", "Si", "Si", "C", "C", "C", "C", "C", "C", "Si", "Si", "Si", "Si", "Si", "Si", "C", "C", "C", "C", "C", "C", "Si", "Si", "Si", "Si", "Si", "Si", "C", "C", "C", "C", "C", "C", "Si", "Si", "Si", "Si", "Si", "Si", "C", "C", "C", "C", "C", "C", "Si", "Si", "Si", "Si", "Si", "Si", "C", "C", "C", "C", "C", "C", "Si", "Si", "Si", "Si", "Si", "Si", "C", "C", "C", "C", "C", "C", "Si", "Si", "Si", "Si", "Si", "Si", "C", "C", "C", "C", "C", "C", "Si", "Si", "Si", "Si", "Si", "Si", "C", "C", "C", "C", "C", "C", "Si", "Si", "Si", "Si", "Si", "Si", "C", "C", "C", "C", "C", "C", "Si", "Si", "Si", "Si", "Si", "Si", "Pt", "Pt", "Pt", "Pt", "Pt", "Si", "Pt", "Pt", "Pt", "Ta", "Pt", "Pt", "Ta", "Pt", "Pt", "Ta", "Pt", "Pt", "Ta", "Pt", "Pt", "Pt", "Pt", "Pt", "Pt", "Ta", "Pt", "Pt", "Ta", "Pt", "Pt", "Ta", "Pt", "Pt", "Ta", "Pt", "Pt", "Pt", "Pt", "Pt", "Pt", "Ta"], "cartesian_positions_angstrom": [[1.115, 4.42, -15.158], [-1.196, 3.06, -15.157], [3.513, 2.979, -14.82], [1.213, 1.59, -14.823], [0.242, 8.751, -13.734], [-2.085, 7.394, -13.583], [-2.057, 4.722, -12.846], [0.208, 3.294, -12.843], [0.14, 6.204, -12.769], [2.479, 4.631, -12.682], [2.6, 1.838, -12.537], [0.327, 0.494, -12.388], [-1.601, 4.506, -10.531], [0.018, 7.051, -10.506], [1.652, 4.469, -10.429], [-3.149, 7.214, -10.422], [0.023, 1.686, -10.336], [3.076, 1.787, -10.288], [0.012, 3.567, -9.964], [-1.574, 6.269, -9.839], [0.012, 8.844, -9.805], [1.557, 6.228, -9.768], [3.091, 3.549, -9.644], [1.556, 0.91, -9.601], [-1.548, 6.24, -7.92], [0.007, 3.559, -7.938], [1.55, 6.23, -7.897], [0.013, 8.864, -7.888], [3.083, 3.555, -7.808], [-3.07, 8.881, -7.778], [-0.001, 5.334, -7.302], [-3.064, 5.333, -7.255], [-1.523, 2.685, -7.255], [-1.519, 7.989, -7.223], [1.524, 2.684, -7.222], [0.002, 10.637, -7.21], [-3.07, 5.332, -5.361], [-1.525, 7.989, -5.342], [-1.53, 2.678, -5.357], [-0.0, 5.33, -5.378], [0.001, -0.01, -5.334], [1.529, 2.677, -5.338], [0.008, 8.877, -4.706], [1.543, 0.891, -4.714], [1.538, 6.218, -4.73], [-1.533, 6.214, -4.72], [3.078, 3.56, -4.717], [-0.002, 3.564, -4.714], [0.0, 8.882, -2.831], [1.538, 0.888, -2.831], [1.538, 6.217, -2.831], [-1.538, 6.217, -2.831], [3.077, 3.553, -2.831], [0.0, 3.553, -2.831], [-1.538, 9.77, -2.204], [0.0, 1.776, -2.204], [0.0, 7.105, -2.204], [-3.077, 7.105, -2.204], [1.538, 4.441, -2.204], [-1.538, 4.441, -2.204], [-1.538, 9.77, -0.317], [0.0, 1.776, -0.317], [0.0, 7.105, -0.317], [-3.077, 7.105, -0.317], [1.538, 4.441, -0.317], [-1.538, 4.441, -0.317], [-3.077, 5.329, 0.307], [-1.538, 7.993, 0.307], [-1.538, 2.664, 0.307], [0.0, 5.329, 0.307], [0.0, 0.0, 0.307], [1.538, 2.664, 0.307], [-3.077, 5.329, 2.2], [-1.538, 7.993, 2.2], [-1.538, 2.664, 2.2], [0.0, 5.329, 2.2], [0.0, 0.0, 2.2], [1.538, 2.664, 2.2], [-1.538, 9.77, 2.831], [0.0, 1.776, 2.831], [0.0, 7.105, 2.831], [-3.077, 7.105, 2.831], [1.538, 4.441, 2.831], [-1.538, 4.441, 2.831], [-1.539, 9.773, 4.713], [-0.005, 1.779, 4.716], [-0.001, 7.104, 4.716], [-3.076, 7.108, 4.713], [1.532, 4.442, 4.719], [-1.542, 4.44, 4.719], [0.002, 8.882, 5.337], [1.536, 0.895, 5.338], [1.535, 6.217, 5.356], [-1.54, 6.217, 5.347], [3.069, 3.556, 5.348], [-0.006, 3.553, 5.358], [-0.0, 8.883, 7.216], [1.532, 0.9, 7.216], [-1.543, 6.219, 7.232], [3.064, 3.556, 7.232], [1.533, 6.217, 7.246], [-0.008, 3.555, 7.248], [-4.62, 7.998, 7.824], [-1.545, 8.004, 7.83], [-3.08, 5.331, 7.87], [-0.008, 5.333, 7.88], [1.529, 2.669, 7.88], [3.069, 5.326, 7.886], [-4.616, 7.994, 9.694], [-1.551, 8.018, 9.705], [-3.082, 5.337, 9.769], [-0.018, 5.344, 9.777], [1.521, 2.662, 9.784], [3.067, 5.32, 9.787], [-0.018, 8.893, 10.343], [-1.55, 6.269, 10.371], [-3.095, 8.875, 10.361], [3.088, 3.519, 10.392], [1.527, 6.219, 10.419], [-0.021, 3.563, 10.422], [-1.637, 6.593, 12.229], [0.051, 9.191, 12.199], [3.24, 3.344, 12.261], [-3.173, 8.54, 12.231], [1.533, 6.143, 12.298], [-0.09, 3.624, 12.305], [-1.703, 4.795, 13.599], [1.675, 4.254, 13.631], [0.091, 7.411, 13.645], [0.06, 1.768, 13.666], [-1.719, 9.558, 13.865], [-3.001, 6.158, 15.152], [-0.15, 4.497, 15.844], [2.13, 5.87, 15.851], [-2.354, 8.196, 16.332], [2.181, 3.025, 16.239], [-0.153, 1.706, 16.29], [-0.112, 9.576, 16.602], [-0.028, 6.863, 17.105], [-2.313, 5.551, 17.291], [1.232, 4.692, 18.215], [-1.051, 3.333, 18.25], [1.308, 1.883, 18.635], [3.602, 3.244, 18.697], [-3.308, 7.213, 19.157], [-0.982, 8.504, 19.101], [-0.936, 5.814, 19.597], [1.346, 7.13, 19.59], [2.638, 4.946, 20.71], [0.332, 3.605, 20.7], [0.344, 0.917, 21.154], [2.666, 2.216, 21.181], [0.389, 8.815, 21.588], [-1.913, 7.491, 21.594], [0.453, 6.049, 22.023], [-1.853, 4.72, 22.096], [1.692, 3.896, 23.096], [-0.612, 2.566, 23.188], [1.748, 1.125, 23.63], [4.065, 2.454, 23.621], [-2.832, 6.404, 24.036], [-0.512, 7.705, 24.07], [-0.486, 5.01, 24.495], [1.812, 6.348, 24.478], [3.111, 4.147, 25.596], [0.792, 2.798, 25.637], [-3.825, 8.101, 26.13], [-1.486, 9.399, 26.087]]}}], "notes_on_the_results": {"notes": ["in its cell the two crystals have mixed, so the interface isn't abrupt: the barrier there is that of the mixed layer found, and not of the contact's own crystal and face, and the interface energy includes the heat of that reaction, as far as this thin cell and short search let it go", "the search could add or remove atoms at the chemical potentials given, as if from a reservoir, and the interface energy includes what that gained; had the two crystals been their only source, with pure elements left over, the same cells would give 2.07 J/m², or less if those elements reacted in turn"]}, "run_times": ["structure search with the learned potential PET-MAD, 3 runs (167 to 175 atoms): 839 to 1,036 s each on 16 vCPUs (AMD EPYC).", "r²SCAN relaxation in our DFT code (168 atoms): 335 s on 16 vCPUs (AMD EPYC).", "r²SCAN single point in our DFT code (168 atoms): 1,424 s on 16 vCPUs (Intel Xeon)."]}